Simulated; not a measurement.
{"formula": "Rb2Y2ZrSe6", "space_group": "C2/m", "property": "effective masses", "method": {"name": "r²SCAN+rVV10 without spin–orbit coupling or phonons, as the bare bands' conductivity masses, averaged over each edge's carriers at 300 K", "program": "The DFT code and BoltzTraP2 26.3.1", "known_error": "In our tests against HSE06 with spin–orbit coupling, r²SCAN's mean masses were 8% off for the electrons of 12 semiconductors and 13% off for the holes of nine, which were mostly too light."}, "notes": ["A carrier's mass is the harmonic mean over directions.", "The distance to the next band is the least at one k-point, among the states within 0.1 eV of the edge.", "Coordinates of k are in the reciprocal axes of the conventional cell.", "The remaining notes are on the crystal's structure and ground state.", "The gap in r²SCAN+rVV10 is typically 20 to 30% too narrow, by our tests."], "values": {"electron_mass_mₑ": 0.77, "electron_masses_by_direction_mₑ": {"along b": 0.47, "at 2° from the normal to the bc plane": 0.81, "at 2° from c": 1.8}, "electron_density_of_states_mass_mₑ": 1.2, "effective_density_of_conduction_states_at_300_K_per_cm3": 3.3e+19, "conduction_bottom_at": "zone-boundary point k = (0, 1, 0)", "distance_to_the_next_conduction_band_eV": 0.25, "hole_mass_mₑ": 0.68, "hole_masses_by_direction_mₑ": {"along b": 0.46, "along a": 0.47, "normal to the ab plane": 13}, "hole_density_of_states_mass_mₑ": 1.5, "effective_density_of_valence_states_at_300_K_per_cm3": 4.8e+19, "valence_top_at": "Γ", "distance_to_the_next_valence_band_eV": 0.0}, "structure": {"cell": {"a": 7.038, "b": 12.133, "c": 8.403, "beta": 106.74}, "sites": [["Rb", "4g", 0, 0.1707, 0], ["Y", "4h", 0, 0.3331, 0.5], ["Zr", "2c", 0, 0, 0.5], ["Se", "4i", 0.2519, 0, 0.3076], ["Se", "8j", 0.2266, 0.1584, 0.6935]], "relaxed_in": "r²SCAN+rVV10", "starting_structure": "a calculated one from the Alexandria database"}, "ground_state": {"method": "r²SCAN+rVV10", "program": "dft", "energy_above_hull_meV_per_atom": 2, "magnetic_order": "none"}, "run_times": {"this_property": ["r²SCAN+rVV10 single point with band energies, 6 runs (11 atoms, 24 k-points): from 13 s (bands at 55 k-points) to 43 s (bands at 320 k-points) on 16 vCPUs (Intel Xeon), summing to 2.7 min.", "BoltzTraP2, band interpolation and Boltzmann transport (11 atoms, 6 bands, 608 irreducible k-points): 26 s on 4 vCPUs (Intel Xeon).", "Together these used 45 vCPU-minutes."]}}